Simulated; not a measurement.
{"formula": "Ca3P4O13", "space_group": "C2/c", "property": "elastic stiffness", "method": {"name": "r²SCAN, from the stresses under strains of about 1% with the atoms relaxed, at 0 K", "program": "dft", "known_error": "In our tests of r²SCAN on semiconductors and insulators without moments, the bulk modulus was typically 6% from the measured one (167 crystals), and the shear modulus 4%, mostly too high (57)."}, "notes": ["The constants are the independent ones, in Voigt's notation, with x along a and y in the plane of a and b.", "The first three moduli are a polycrystal's, as Hill's means of Reuss's and Voigt's bounds, and they give the sound speeds and the Debye temperature. The hydrostatic bulk modulus is a single crystal's, in the limit of zero pressure. The minimum conductivity is Cahill's estimate of what vibrations alone would carry in the same solid fully disordered, at high temperature, and isn't the crystal's.", "An elastically stable crystal can still have unstable vibrations.", "The remaining notes are on the crystal's structure and ground state.", "The gap in r²SCAN is typically 20 to 30% too narrow, by our tests."], "values": {"bulk_modulus_GPa": 73.2, "shear_modulus_GPa": 29.0, "young_modulus_GPa": 76.7, "poisson_ratio": 0.33, "elastically_stable": true, "elastic_constants_GPa": {"C11": 142, "C12": 73.8, "C13": 59.3, "C22": 78.0, "C23": 52.8, "C33": 105, "C44": 31.8, "C55": 39.8, "C66": 44.8, "C15": 3.4, "C25": -8.2, "C35": -1.1, "C46": -10.6}, "density_g_per_cm3": 3.03, "hydrostatic_bulk_modulus_GPa": 68.9, "bulk_modulus_bounds_GPa": [68.9, 77.5], "shear_modulus_bounds_GPa": [25.3, 32.6], "universal_anisotropy_index": 1.6, "bulk_over_shear_modulus": 2.53, "young_moduli_along_x_y_z_GPa": [68.3, 31.5, 68.2], "linear_compressibilities_along_x_y_z_per_TPa": [-0.18, 10.2, 4.52], "longitudinal_sound_speed_km_per_s": 6.07, "transverse_sound_speed_km_per_s": 3.09, "mean_sound_speed_km_per_s": 3.46, "debye_temperature_K": 446, "minimum_lattice_thermal_conductivity_W_per_m_K": 1.3}, "structure": {"cell": {"a": 13.632, "b": 8.175, "c": 9.371, "beta": 108.43}, "sites": [["Ca", "4e", 0, 0.0724, 0.25], ["Ca", "8f", 0.2059, 0.2031, 0.6871], ["P", "8f", 0.0852, 0.196, 0.9802], ["P", "8f", 0.1099, 0.473, 0.3546], ["O", "4e", 0, 0.4066, 0.25], ["O", "8f", 0.0271, 0.1438, 0.5829], ["O", "8f", 0.0822, 0.3937, 0.9546], ["O", "8f", 0.1489, 0.1155, 0.8932], ["O", "8f", 0.1286, 0.178, 0.1495], ["O", "8f", 0.1585, 0.3266, 0.4448], ["O", "8f", 0.1703, 0.4604, 0.7597]], "relaxed_in": "r²SCAN", "starting_structure": "a calculated one from the Open Quantum Materials Database"}, "ground_state": {"method": "r²SCAN", "program": "dft", "energy_above_hull_meV_per_atom": 26, "magnetic_order": "none"}, "run_times": {"this_property": ["r²SCAN relaxation in a fixed cell for the elastic constants, 9 runs (40 atoms, 45 k-points): from 15 s (2 steps) to 60 s (8 steps) on 16 vCPUs, summing to 6.2 min."]}}